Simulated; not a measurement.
{"material": "amorphous Ge₁₁Se₆₆Te₂₃", "nominal_atomic_percent": {"Ge": 11.0, "Se": 66.0, "Te": 23.0}, "how_its_cells_were_made": "A learned potential (a NEP) cooled 6 melts of about 100 atoms (starting temperature 1200 K) at 0.7 K/ps, under 0.3 GPa, and another, PET-MAD, annealed them. VASP, in r²SCAN+rVV10 without spin, then relaxed each glass's atoms and volume at 0 K. The melts were cooled under a load, which was chosen to bring six trial glasses near their measured densities. So fast a quench leaves more disorder than a real glass has, and the composition may really crystallise or unmix.", "cell": "Number 6 of 6. One cell's values scatter about the glass's.", "atoms_in_the_cell": {"Ge": 11, "Se": 66, "Te": 23}, "structure": {"method": "A learned potential's quench, last relaxed in r²SCAN+rVV10 by our DFT code.", "cubic_cell_side_angstrom": 14.741, "positions_angstrom": {"Ge": [[11.92, 4.87, 5.28], [12.6, 13.14, 1.29], [1.42, 12.83, 1.11], [2.55, 6.0, 10.96], [0.4, 3.82, 6.65], [8.58, 9.27, 7.22], [14.3, 10.84, 8.42], [8.28, 0.77, 5.28], [10.19, 5.73, 2.04], [5.12, 5.57, 9.25], [8.9, 7.0, 5.14]], "Se": [[10.88, 6.99, 0.21], [13.61, 5.63, 6.75], [2.18, 3.66, 5.05], [5.48, 4.2, 7.38], [4.92, 0.79, 12.37], [2.94, 9.32, 6.04], [1.82, 10.26, 9.2], [7.0, 13.77, 4.31], [4.88, 12.06, 1.91], [9.86, 4.12, 9.95], [11.53, 12.38, 7.42], [3.39, 12.48, 11.93], [0.32, 9.37, 0.47], [6.26, 2.27, 2.36], [11.38, 5.88, 10.42], [13.51, 14.14, 3.24], [0.68, 9.41, 5.29], [5.84, 10.07, 2.77], [8.12, 6.53, 2.97], [12.89, 11.03, 10.22], [7.45, 11.33, 7.62], [13.88, 12.79, 7.11], [6.23, 7.59, 11.72], [2.33, 0.51, 6.95], [9.73, 5.0, 6.23], [14.6, 6.52, 12.98], [7.2, 14.41, 0.12], [12.65, 2.81, 4.36], [5.75, 10.35, 8.93], [11.99, 6.37, 3.46], [11.51, 11.04, 1.57], [7.21, 6.5, 9.91], [0.72, 12.85, 3.39], [0.49, 2.23, 2.11], [10.23, 8.94, 5.51], [7.02, 7.61, 6.46], [10.54, 12.55, 5.33], [10.97, 2.75, 8.4], [12.51, 3.96, 13.22], [2.67, 1.33, 2.22], [13.99, 8.88, 7.07], [4.33, 4.42, 11.19], [10.05, 3.37, 1.5], [10.3, 9.94, 12.64], [13.82, 1.86, 6.17], [2.95, 14.58, 0.44], [11.71, 0.87, 9.58], [1.66, 3.79, 8.65], [10.02, 12.23, 12.84], [4.2, 4.91, 2.38], [7.86, 0.78, 7.62], [12.56, 9.71, 13.42], [9.85, 12.97, 10.56], [2.31, 10.61, 1.0], [10.57, 0.15, 4.89], [0.55, 6.19, 2.78], [9.69, 9.03, 9.31], [5.62, 8.65, 0.94], [4.57, 4.67, 0.04], [14.31, 13.05, 14.39], [11.17, 0.04, 0.38], [6.17, 12.33, 14.66], [11.26, 7.4, 8.64], [2.16, 7.01, 13.07], [3.44, 7.25, 9.13], [0.46, 5.01, 10.4]], "Te": [[3.9, 5.42, 5.67], [8.71, 0.4, 11.1], [0.5, 4.5, 0.93], [2.99, 7.08, 2.8], [13.78, 1.76, 13.03], [1.77, 10.48, 11.73], [5.27, 0.48, 7.69], [7.0, 3.98, 0.54], [8.67, 6.87, 13.59], [13.39, 9.49, 2.36], [7.84, 9.37, 14.49], [2.96, 13.11, 8.1], [6.24, 13.85, 10.96], [10.08, 3.39, 13.66], [6.66, 10.15, 11.4], [1.43, 13.96, 11.08], [4.77, 0.17, 4.93], [3.58, 11.75, 5.65], [13.68, 8.64, 11.39], [14.04, 1.67, 10.3], [9.08, 14.4, 1.85], [7.72, 3.13, 4.29], [3.08, 1.5, 10.76]]}}, "density": {"method": "The volume that VASP's r²SCAN+rVV10 gave after the learned potential's quench.", "known_error": "It was about 4% under the measured density in 32 chalcogenide glasses and films.", "g_per_cm3": 4.64}, "thermal_conductivity": {"method": "Calculated by the harmonic theory of Allen and Feldman, in r²SCAN+rVV10 without spin, by our plane-wave PAW DFT code. That relaxed the cell's atoms again at its volume, to 0.003 eV/Å, and found its force constants by perturbation theory, at 300 eV and Γ. They were interpolated to 4×4×4 wavevectors, with the long-ranged forces of the Born charges. A mode's diffusivity sums its couplings to the others by the heat flux, and we gave that sum's delta function a Gaussian's standard deviation of 0.32 meV, which is four spacings of the lower half of the modes. The modes have Bose–Einstein statistics, and the structure is frozen at every temperature. Anharmonicity, the long free paths of sound waves, any electrons' heat and a film's interfaces are left out.", "known_error": "It usually reads low, and it failed its check on changes. For about 35 chalcogenide glasses and films at room temperature, it gave a median of about 0.75 of the measured value, and 0.6 to 1.15 for eight in ten. Most bulk selenides read about 0.7, as did Ge₂Sb₂Te₅, the best-measured film, while one laboratory's films and two Te-rich glasses mostly read high. It followed the changes among bulk Ge–Ga–Se glasses, but among like tellurides it did worse than assuming none. Other temperatures are unchecked, and many such glasses soften or crystallise below 600 K.", "cautions": ["Some of these results are doubtful; see the notes after them."], "at_300_k_w_per_m_k": 0.12, "along_x_y_and_z_at_300_k_w_per_m_k": [0.132, 0.111, 0.116], "by_temperature_w_per_m_k": {"100 K": 0.113, "150 K": 0.117, "200 K": 0.118, "250 K": 0.119, "300 K": 0.12, "400 K": 0.12, "500 K": 0.12, "600 K": 0.121}, "notes_on_the_results": {"cautions": ["In this cell, some interpolated modes away from Γ are imaginary, and are left out."]}}, "dielectric_response": {"method": "Perturbation theory in r²SCAN+rVV10 by our DFT code, on one shifted k-point, with the ions' part from the harmonic modes at Γ. One soft mode can dominate that part in a cell.", "known_error": "These weren't checked against measurements, and defect levels in a quenched cell's gap can inflate them. In 99 chalcogenide cells the electronic constant was a median 6% above that of a method in VASP, and the static one 9%. In this cell, the program warned that the k-points may be too few for this response.", "electronic_dielectric_constant": 9.43, "static_dielectric_constant": 14.3, "mean_born_charges_e": {"Ge": 2.39, "Se": -0.69, "Te": 0.85}}, "run_times": ["r²SCAN+rVV10 relaxation, perturbation theory with a field and Allen–Feldman sums in our DFT code (100 atoms): 1,210 s on 16 vCPUs (AMD EPYC)."]}